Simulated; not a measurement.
{"series": "The ions of WO2Iₙ, in the gas", "what_changes": "the number of I ligands, n", "about": "These values are gathered from the members' own records, and the series may have further members that aren't given here. A pair of members is compared in the methods that have both. The methods disagree on it if two put it in opposite orders, each by more than any stated margin, and it's otherwise too close to tell if one is within that margin. Signs are counted likewise. A percentage is null where the mean size is within the margin. Agreement between methods doesn't show that they're right.", "quantities": [{"quantity": "the vertical ionisation energy, in eV", "methods_and_checks": ["Single points in PySCF, in a triple-zeta basis with diffuse functions (quadruple zeta for CCSD(T)), on ωB97X-D3(BJ) structures, with a shared spin–orbit shift and, unless the value is vertical, zero-point energy. A member may never have been made. The check that follows covers only the members that are marked as within it. On 24 measured vertical ionisation energies of transition metals' compounds (d⁰ and d¹⁰ halides and oxides, metallocenes and two carbonyls), ωB97M-V is off by a mean of 0.22 eV (2.3%), which passes the limit of 5% that was set beforehand, as do its trends."], "members": [{"member": "WO2", "note": "In ωB97M-V, WO2 is a mixture of spins (⟨S²⟩ is 0.44, against 0.00 for a pure singlet), and no energy is corrected for that.", "ωB97M-V": 8.89, "PBE0-D3(BJ)": 8.78, "r²SCAN-D4": 8.73, "B2GP-PLYP-D3(BJ)": 8.66, "CCSD(T)": 8.68}, {"member": "WO2I", "ωB97M-V": 9.66, "PBE0-D3(BJ)": 9.58, "r²SCAN-D4": 9.52, "B2GP-PLYP-D3(BJ)": 9.27, "CCSD(T)": 9.4}, {"member": "WO2I2", "ωB97M-V": 10.14, "PBE0-D3(BJ)": 9.94, "r²SCAN-D4": 9.84, "B2GP-PLYP-D3(BJ)": 9.99, "CCSD(T)": 10.04}], "agreement": {"margin": 0.05, "all methods": {"on_each_member's_sign": {"agree": 3, "disagree": 0}, "on_each_pair's_order": {"agree": 3, "disagree": 0}}, "PBE0-D3(BJ) against ωB97M-V": {"on_each_member's_sign": {"agree": 3, "disagree": 0}, "on_each_pair's_order": {"agree": 3, "disagree": 0}, "mean_difference": -0.13, "mean_absolute_difference_as_percent_of_the_mean_size": 1.4, "mean_absolute_difference_in_changes_between_members_as_percent_of_their_mean_size": 9.6}, "r²SCAN-D4 against ωB97M-V": {"on_each_member's_sign": {"agree": 3, "disagree": 0}, "on_each_pair's_order": {"agree": 3, "disagree": 0}, "mean_difference": -0.2, "mean_absolute_difference_as_percent_of_the_mean_size": 2.1, "mean_absolute_difference_in_changes_between_members_as_percent_of_their_mean_size": 12.8}, "B2GP-PLYP-D3(BJ) against ωB97M-V": {"on_each_member's_sign": {"agree": 3, "disagree": 0}, "on_each_pair's_order": {"agree": 3, "disagree": 0}, "mean_difference": -0.257, "mean_absolute_difference_as_percent_of_the_mean_size": 2.7, "mean_absolute_difference_in_changes_between_members_as_percent_of_their_mean_size": 19.2}, "CCSD(T) against ωB97M-V": {"on_each_member's_sign": {"agree": 3, "disagree": 0}, "on_each_pair's_order": {"agree": 3, "disagree": 0}, "mean_difference": -0.19, "mean_absolute_difference_as_percent_of_the_mean_size": 2.0, "mean_absolute_difference_in_changes_between_members_as_percent_of_their_mean_size": 12.8}}}, {"quantity": "the adiabatic ionisation energy, in eV", "methods_and_checks": ["Single points in PySCF, in a triple-zeta basis with diffuse functions (quadruple zeta for CCSD(T)), on ωB97X-D3(BJ) structures, with a shared spin–orbit shift and, unless the value is vertical, zero-point energy. A member may never have been made. Each ion has the lowest form that any start reached. Other isomers weren't searched for, and may lie lower. The check that follows covers only the members that are marked as within it. On 23 measured adiabatic ionisation energies of transition metals' compounds (small oxides, carbonyls, Cp compounds and three monofluorides), ωB97M-V is off by a mean of 0.22 eV (2.9%), which passes the limit of 5% that was set beforehand, as do its trends."], "members": [{"member": "WO2", "note": "In ωB97M-V, WO2 is a mixture of spins (⟨S²⟩ is 0.44, against 0.00 for a pure singlet), and no energy is corrected for that.", "ωB97M-V": 8.83, "PBE0-D3(BJ)": 8.71, "r²SCAN-D4": 8.69, "B2GP-PLYP-D3(BJ)": 8.59, "CCSD(T)": 8.68}, {"member": "WO2I", "ωB97M-V": 9.23, "PBE0-D3(BJ)": 9.07, "r²SCAN-D4": 9.02, "B2GP-PLYP-D3(BJ)": 8.84, "CCSD(T)": 9.01}, {"member": "WO2I2", "ωB97M-V": 10.14, "PBE0-D3(BJ)": 10.04, "r²SCAN-D4": 10.03, "B2GP-PLYP-D3(BJ)": 10.07, "CCSD(T)": 10.14}], "agreement": {"margin": 0.05, "all methods": {"on_each_member's_sign": {"agree": 3, "disagree": 0}, "on_each_pair's_order": {"agree": 3, "disagree": 0}}, "PBE0-D3(BJ) against ωB97M-V": {"on_each_member's_sign": {"agree": 3, "disagree": 0}, "on_each_pair's_order": {"agree": 3, "disagree": 0}, "mean_difference": -0.127, "mean_absolute_difference_as_percent_of_the_mean_size": 1.3, "mean_absolute_difference_in_changes_between_members_as_percent_of_their_mean_size": 4.6}, "r²SCAN-D4 against ωB97M-V": {"on_each_member's_sign": {"agree": 3, "disagree": 0}, "on_each_pair's_order": {"agree": 3, "disagree": 0}, "mean_difference": -0.153, "mean_absolute_difference_as_percent_of_the_mean_size": 1.6, "mean_absolute_difference_in_changes_between_members_as_percent_of_their_mean_size": 7.6}, "B2GP-PLYP-D3(BJ) against ωB97M-V": {"on_each_member's_sign": {"agree": 3, "disagree": 0}, "on_each_pair's_order": {"agree": 3, "disagree": 0}, "mean_difference": -0.233, "mean_absolute_difference_as_percent_of_the_mean_size": 2.5, "mean_absolute_difference_in_changes_between_members_as_percent_of_their_mean_size": 24.4}, "CCSD(T) against ωB97M-V": {"on_each_member's_sign": {"agree": 3, "disagree": 0}, "on_each_pair's_order": {"agree": 3, "disagree": 0}, "mean_difference": -0.123, "mean_absolute_difference_as_percent_of_the_mean_size": 1.3, "mean_absolute_difference_in_changes_between_members_as_percent_of_their_mean_size": 16.8}}}, {"quantity": "the adiabatic electron affinity, in eV", "methods_and_checks": ["Single points in PySCF, in a triple-zeta basis with diffuse functions (quadruple zeta for CCSD(T)), on ωB97X-D3(BJ) structures, with a shared spin–orbit shift and, unless the value is vertical, zero-point energy. A member may never have been made. Each ion has the lowest form that any start reached. Other isomers weren't searched for, and may lie lower. The check that follows covers only the members that are marked as within it. On 36 measured adiabatic electron affinities of transition metals' compounds (mostly oxides and carbonyls, with only two halides), ωB97M-V is off by a mean of 0.20 eV (9.8%), which passes the limit of 12% that was set beforehand, as do its trends."], "members": [{"member": "WO2", "note": "It's within the check. In ωB97M-V, WO2 is a mixture of spins (⟨S²⟩ is 0.44, against 0.00 for a pure singlet), and no energy is corrected for that. In the reference determinant of CCSD(T), WO2⁻ is a mixture of spins (⟨S²⟩ is 1.09, against 0.75 for a pure doublet), which makes CCSD(T) and B2GP-PLYP-D3(BJ) less sure.", "ωB97M-V": 2.18, "PBE0-D3(BJ)": 2.09, "r²SCAN-D4": 2.1, "B2GP-PLYP-D3(BJ)": 1.96, "CCSD(T)": 2.07}, {"member": "WO2I", "note": "In ωB97M-V, WO2I⁻ is a mixture of spins (⟨S²⟩ is 0.21, against 0.00 for a pure singlet), and no energy is corrected for that.", "ωB97M-V": 2.66, "PBE0-D3(BJ)": 2.48, "r²SCAN-D4": 2.43, "B2GP-PLYP-D3(BJ)": 2.4, "CCSD(T)": 2.62}, {"member": "WO2I2", "ωB97M-V": 2.65, "PBE0-D3(BJ)": 2.43, "r²SCAN-D4": 2.3, "B2GP-PLYP-D3(BJ)": 2.23, "CCSD(T)": 2.42}], "agreement": {"margin": 0.05, "all methods": {"on_each_member's_sign": {"agree": 3, "disagree": 0}, "on_each_pair's_order": {"agree": 2, "disagree": 0, "too_close_to_tell": 1}}, "PBE0-D3(BJ) against ωB97M-V": {"on_each_member's_sign": {"agree": 3, "disagree": 0}, "on_each_pair's_order": {"agree": 2, "disagree": 0, "too_close_to_tell": 1}, "mean_difference": -0.163, "mean_absolute_difference_as_percent_of_the_mean_size": 6.5, "mean_absolute_difference_in_changes_between_members_as_percent_of_their_mean_size": 27.1}, "r²SCAN-D4 against ωB97M-V": {"on_each_member's_sign": {"agree": 3, "disagree": 0}, "on_each_pair's_order": {"agree": 2, "disagree": 0, "too_close_to_tell": 1}, "mean_difference": -0.22, "mean_absolute_difference_as_percent_of_the_mean_size": 8.8, "mean_absolute_difference_in_changes_between_members_as_percent_of_their_mean_size": 56.3}, "B2GP-PLYP-D3(BJ) against ωB97M-V": {"on_each_member's_sign": {"agree": 3, "disagree": 0}, "on_each_pair's_order": {"agree": 2, "disagree": 0, "too_close_to_tell": 1}, "mean_difference": -0.3, "mean_absolute_difference_as_percent_of_the_mean_size": 12.0, "mean_absolute_difference_in_changes_between_members_as_percent_of_their_mean_size": 41.7}, "CCSD(T) against ωB97M-V": {"on_each_member's_sign": {"agree": 3, "disagree": 0}, "on_each_pair's_order": {"agree": 2, "disagree": 0, "too_close_to_tell": 1}, "mean_difference": -0.127, "mean_absolute_difference_as_percent_of_the_mean_size": 5.1, "mean_absolute_difference_in_changes_between_members_as_percent_of_their_mean_size": 39.6}}}, {"quantity": "the peak of the total cross section for ionisation by electrons, in Å²", "methods_and_checks": ["The binary-encounter-Bethe (BEB) model, on PySCF's Hartree–Fock orbitals with its threshold moved to DFT's ionisation energy, or on G₀W₀'s levels from ωB97X-D3(BJ). Both have core potentials beyond Ne. On 1 measured peak cross section of a transition metal's compound, BEB on Hartree–Fock's levels is off by 0.30 Å² (2.0%), but that is too few to judge."], "members": [{"member": "WO2", "note": "In ωB97M-V, WO2 is a mixture of spins (⟨S²⟩ is 0.44, against 0.00 for a pure singlet), and no energy is corrected for that.", "BEB on Hartree–Fock's levels": 7.25, "BEB on G₀W₀'s levels": 8.22}, {"member": "WO2I", "BEB on Hartree–Fock's levels": 10.8, "BEB on G₀W₀'s levels": 12.5}, {"member": "WO2I2", "BEB on Hartree–Fock's levels": 15.1, "BEB on G₀W₀'s levels": 17.2}], "agreement": {"BEB on G₀W₀'s levels against BEB on Hartree–Fock's levels": {"on_each_member's_sign": {"agree": 3, "disagree": 0}, "on_each_pair's_order": {"agree": 3, "disagree": 0}, "mean_difference": 1.59, "mean_absolute_difference_as_percent_of_the_mean_size": 14.4, "mean_absolute_difference_in_changes_between_members_as_percent_of_their_mean_size": 14.4}}}, {"quantity": "the mean static electronic polarisability, in Å³", "methods_and_checks": ["ωB97M-V without its VV10 term, in PySCF, with all electrons in x2c-TZVPPall and diffuse functions. The polarisability is the electronic part alone, from the dipole in small static fields. The check that follows covers only the members that are marked as within it. On 16 measured polarisabilities (of hydrides, halides, three metallocenes and OsO4), ωB97M-V is off by a mean of 0.31 Å³ (3.6%), which passes the limit of 6% that was set beforehand, as do its trends."], "members": [{"member": "WO2", "note": "In ωB97M-V, WO2 is a mixture of spins (⟨S²⟩ is 0.44, against 0.00 for a pure singlet), and no energy is corrected for that.", "ωB97M-V": 8.46}, {"member": "WO2I", "ωB97M-V": 11.6}, {"member": "WO2I2", "ωB97M-V": 16.8}]}]}